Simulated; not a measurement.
{"formula": "Mn2FePt", "space_group": "I-4m2", "property": "magnetic moments under pressure", "method": {"name": "r²SCAN, from cells of slightly less and more volume with the shape and atoms relaxed, at 0 K", "program": "dft", "known_error": "In our tests of r²SCAN on three strongly magnetic metals, the net moment's fall with pressure was within 12% of the measured one in two of them, but three times too small in YFe₂, and in 29 crystals whose d ln m/d ln V was 1 or more, another meta-GGA found no magnetic order in half, and typically differed by a factor of two in the rest."}, "notes": ["r²SCAN can give V, Cr or Mn moments that are too large, or that the real metal lacks, and may then make it far too soft. In one test, on ten metals in which a third or more of the atoms were of those elements and had at least 1 μB, three bulk moduli were 24 to 43% below the measured ones, and the rest within 18%.", "The values leave out spin–orbit coupling.", "The remaining notes are on the crystal's structure and ground state.", "r²SCAN puts the magnetic metals Cr, Fe and Co too low in energy beside many of their compounds, so one that has been made can seem unstable, most of all where that element is among its competing phases.", "r²SCAN can give a metal moments that are too large, or that the real one lacks, and can choose the wrong order.", "r²SCAN's large moments on Mn made several metals' volumes over 5% too large in our tests."], "structure": {"cell": {"a": 3.747, "c": 7.86}, "sites": [["Mn", "2a", 0, 0, 0], ["Mn", "2c", 0, 0.5, 0.25], ["Fe", "2b", 0, 0, 0.5], ["Pt", "2d", 0, 0.5, 0.75]], "relaxed_in": "r²SCAN", "starting_structure": "a calculated one from the Alexandria database"}, "values": {"log_moment_slope_with_log_volume": 0.65, "hydrostatic_bulk_modulus_GPa": 139}, "ground_state": {"method": "r²SCAN", "program": "dft", "energy_above_hull_meV_per_atom": 99, "magnetic_order": "ferrimagnetic"}, "notes_on_the_results": {"notes": ["With 2% less and more volume (steps of 0.02 in ln V), and the shape and atoms relaxed, in the same magnetic order, the pressure changes by +2.91 and −2.66 GPa, which is a bulk modulus of 139 GPa. Each 1% of volume changes a by 0.31% and c by 0.39%.", "The integral of the spin density's size, which is 2.74 μB per atom, changes by −1.34% when squeezed and by +1.28% when stretched, so d ln m/d ln V is 0.65. The net moment changes by −0.025 and +0.024 μB per formula unit."]}, "run_times": {"this_property": ["r²SCAN relaxation in a fixed cell, 7 runs (4 atoms, 3,888 k-points, spin-polarised, 1 step): 8 to 18 s each on 16 vCPUs, summing to 89 s."]}}